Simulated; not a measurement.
{"material": "amorphous Si₇₆C₂₄ at 2.428 g/cm³", "family": "covalent amorphous films", "design": {"base": "Si", "second": "C", "second_percent": 24, "third": null, "third_percent": 0, "fourth": null, "fourth_percent": 0, "packing": 100}, "nominal_atomic_percent": {"C": 24.0, "Si": 76.0}, "method": "One cell of this glass, which learned potentials quenched from the melt and DFT then relaxed. One cell's values scatter about the glass's. Springs hindered gas molecules from forming while it was hot, and where there is Si they also hinder any O from bonding to C or H. The density is an input. So fast a quench leaves far more dangling bonds than a real film has, and the composition may really crystallise or unmix. VASP then calculated the cells in r²SCAN+rVV10 at one k-point, without spin. A cell counts as relaxed if no force is over 0.15 eV/Å. A learned potential proposes how the ions follow a strain or a field, and directions in which it slides are pinned. That can leave one cell's modulus a fifth too high. The moduli are Voigt's averages, an upper bound. Neighbours are counted within 0.4 Å of the sum of their covalent radii but not across four-membered rings, and their means are over the atoms other than hydrogen. The mean bond length averages each kind of bond's median, and leaves out bonds to hydrogen. The formation energy is from the elements' crystals and molecules, whose runs had their own cutoff and k-meshes, with no correction. The electrons' responses are plain r²SCAN's. The spectrum is of independent electrons on a finer mesh, with the empty bands raised by HSE06's shift. The index is at 633 nm, from ε∞ in a finite field, with that spectrum's dispersion. A defect's absorption can pull a cell's index below √ε∞.", "check_against_measurements": {"summary": "Against measurements on deposited films, at their measured densities, this method's mean error, and its root-mean-square error in a change, were: Young's modulus 15% high and 31% (9 cases, and 4 with no value); index 31% high and 76% (10 cases, and 7 with no value); dielectric constant κ 4% low and 23% (13 cases, and 1 with no value). Over amorphous materials of all sorts, they were 1% high and 2% for 50 bond lengths, and 1% high and 13% for 53 coordination numbers. The index did no better than predicting no change. No formation energy or thermal conductivity was compared.", "properties": {"Young's modulus": {"bar": "missed, with an error in a change of 31%, against a bar of 22% and 143% for predicting no change", "least_change_taken_as_resolved": "37%"}, "dielectric constant κ": {"bar": "missed, with an error in a change of 23%, against a bar of 15% and 40% for predicting no change", "least_change_taken_as_resolved": "27%"}, "mean bond length": {"bar": "missed, with an error in a change of 2.7% among films, against a bar of 2% and 22% for predicting no change", "least_change_taken_as_resolved": "4%"}, "mean coordination number": {"bar": "missed, with an error in a change of 13% (15% among films), against a bar of 10% and 69% for predicting no change", "least_change_taken_as_resolved": "17%"}}, "failed": {"refractive index": "an error in a change of 76%, against a bar of 3.5% and 18% for predicting no change"}}, "atoms_in_the_cell": {"C": 24, "Si": 76}, "density_g_per_cm3": 2.428, "youngs_modulus_gpa": 142.122, "mean_coordination": 3.88, "mean_bond_length_angstrom": 2.171, "formation_energy_ev_per_atom": 0.261, "pressure_gpa": -6.652, "bulk_modulus_gpa": 73.786, "shear_modulus_gpa": 60.273, "failures": [], "structure_from_the_learned_potential": {"cubic_cell_side_angstrom": 11.833, "positions_angstrom": {"C": [[8.086, 1.783, 8.625], [1.822, 2.036, 0.168], [10.161, 10.773, 3.114], [10.49, 2.796, 1.05], [0.824, 4.622, 2.445], [7.886, 3.836, 2.882], [8.439, 4.083, 10.814], [10.93, 1.873, 9.627], [6.749, 6.133, 0.979], [10.02, 3.5, 6.971], [10.358, 5.173, 4.392], [0.685, 3.05, 5.174], [6.999, 4.703, 7.853], [3.19, 2.662, 3.15], [11.3, 11.758, 0.276], [8.487, 0.611, 1.777], [5.75, 3.01, 10.18], [8.797, 7.626, 11.033], [9.827, 1.857, 4.18], [9.836, 5.766, 1.367], [4.37, 10.491, 0.47], [0.602, 1.222, 2.791], [0.223, 0.013, 5.561], [11.726, 4.469, 11.117]], "Si": [[3.905, 6.2, 4.104], [8.446, 5.873, 11.83], [7.295, 0.918, 0.376], [6.896, 3.131, 11.699], [4.991, 0.457, 0.371], [1.751, 3.746, 11.139], [5.849, 9.456, 11.726], [9.134, 2.31, 2.428], [8.872, 8.951, 0.615], [5.577, 2.518, 5.815], [6.153, 6.337, 4.538], [3.629, 1.625, 4.738], [1.3, 2.928, 3.384], [10.572, 9.605, 7.16], [9.811, 6.179, 5.966], [5.111, 4.185, 7.365], [3.824, 11.175, 4.189], [9.118, 8.402, 5.719], [3.154, 1.55, 1.528], [0.771, 9.935, 5.918], [1.34, 1.514, 6.097], [1.832, 9.379, 9.514], [2.717, 7.171, 0.589], [4.808, 1.3, 9.973], [7.049, 4.015, 4.636], [2.677, 9.35, 7.299], [11.214, 4.999, 7.515], [0.822, 8.279, 4.087], [1.925, 11.665, 2.595], [7.257, 7.031, 2.627], [4.089, 4.281, 2.655], [10.42, 8.989, 3.709], [10.679, 7.835, 10.566], [7.096, 1.156, 7.058], [10.596, 0.101, 10.336], [11.289, 9.793, 9.384], [9.035, 5.383, 3.01], [8.258, 11.227, 3.252], [0.113, 1.532, 1.009], [0.359, 8.186, 0.616], [7.38, 3.477, 9.258], [8.031, 8.087, 9.41], [3.142, 7.136, 7.987], [10.308, 7.574, 1.826], [5.627, 11.447, 8.082], [8.365, 4.467, 6.556], [6.934, 10.183, 9.647], [9.892, 1.938, 8.046], [4.29, 4.146, 9.657], [6.974, 9.373, 2.215], [2.739, 10.66, 11.258], [0.917, 2.112, 8.895], [1.921, 7.046, 9.998], [0.845, 10.49, 0.773], [11.247, 4.545, 1.146], [8.647, 0.679, 5.246], [11.159, 0.456, 3.917], [2.417, 1.061, 10.434], [3.4, 5.499, 6.313], [6.657, 8.019, 6.174], [4.708, 10.034, 6.303], [1.201, 4.696, 5.965], [2.945, 8.063, 2.855], [10.265, 3.218, 10.979], [5.286, 7.123, 0.035], [8.199, 0.353, 10.045], [10.432, 0.022, 6.636], [4.875, 6.527, 9.579], [6.796, 6.583, 8.148], [2.34, 5.0, 1.271], [6.385, 4.375, 1.728], [0.339, 5.767, 4.008], [4.497, 9.877, 2.318], [11.714, 5.829, 9.806], [9.849, 11.164, 1.278], [10.618, 3.323, 5.141]]}}, "structure_relaxed_by_dft": {"cubic_cell_side_angstrom": 11.833, "positions_angstrom": {"C": [[8.09, 1.776, 8.618], [1.815, 2.015, 0.173], [10.174, 10.768, 3.124], [10.486, 2.799, 1.059], [0.841, 4.625, 2.441], [7.882, 3.821, 2.876], [8.44, 4.098, 10.812], [10.934, 1.874, 9.632], [6.751, 6.13, 0.984], [10.025, 3.513, 6.984], [10.357, 5.171, 4.387], [0.69, 3.045, 5.188], [6.995, 4.715, 7.84], [3.195, 2.649, 3.164], [11.303, 11.747, 0.283], [8.488, 0.605, 1.792], [5.763, 3.011, 10.16], [8.778, 7.663, 11.037], [9.836, 1.857, 4.195], [9.847, 5.782, 1.366], [4.396, 10.488, 0.461], [0.602, 1.224, 2.795], [0.232, 11.828, 5.576], [11.718, 4.469, 11.118]], "Si": [[3.894, 6.187, 4.079], [8.452, 5.88, 11.833], [7.311, 0.922, 0.379], [6.908, 3.132, 11.685], [5.005, 0.471, 0.377], [1.722, 3.723, 11.109], [5.864, 9.427, 11.712], [9.145, 2.305, 2.433], [8.858, 8.973, 0.629], [5.568, 2.535, 5.83], [6.142, 6.323, 4.53], [3.625, 1.623, 4.777], [1.297, 2.928, 3.388], [10.56, 9.591, 7.163], [9.807, 6.176, 5.966], [5.068, 4.191, 7.372], [3.818, 11.184, 4.165], [9.127, 8.403, 5.702], [3.142, 1.537, 1.54], [0.762, 9.892, 5.93], [1.335, 1.511, 6.131], [1.849, 9.409, 9.524], [2.719, 7.141, 0.551], [4.816, 1.306, 9.971], [7.057, 4.0, 4.63], [2.663, 9.386, 7.313], [11.232, 5.018, 7.526], [0.831, 8.271, 4.075], [1.913, 11.649, 2.616], [7.258, 7.022, 2.646], [4.082, 4.271, 2.643], [10.437, 8.978, 3.699], [10.669, 7.84, 10.565], [7.094, 1.157, 7.049], [10.616, 0.097, 10.338], [11.278, 9.787, 9.368], [9.036, 5.375, 3.006], [8.275, 11.216, 3.273], [0.104, 1.535, 1.011], [0.338, 8.184, 0.607], [7.388, 3.478, 9.246], [7.98, 8.092, 9.425], [3.125, 7.16, 7.956], [10.304, 7.583, 1.828], [5.624, 11.455, 8.08], [8.361, 4.473, 6.546], [6.92, 10.209, 9.64], [9.904, 1.932, 8.039], [4.301, 4.173, 9.661], [6.962, 9.36, 2.254], [2.749, 10.663, 11.265], [0.954, 2.129, 8.927], [1.931, 7.081, 9.992], [0.856, 10.484, 0.786], [11.251, 4.549, 1.142], [8.648, 0.671, 5.255], [11.165, 0.452, 3.925], [2.426, 1.04, 10.438], [3.388, 5.508, 6.283], [6.651, 8.018, 6.142], [4.701, 10.05, 6.313], [1.197, 4.701, 5.973], [2.937, 8.057, 2.797], [10.254, 3.229, 10.988], [5.293, 7.108, 0.04], [8.205, 0.351, 10.058], [10.422, 0.004, 6.634], [4.882, 6.57, 9.56], [6.808, 6.59, 8.132], [2.341, 4.976, 1.232], [6.374, 4.367, 1.707], [0.338, 5.76, 4.002], [4.521, 9.871, 2.309], [11.708, 5.848, 9.826], [9.851, 11.17, 1.295], [10.628, 3.314, 5.152]]}}, "run_times": ["melt and quenches on learned NEPs in LAMMPS, and an anneal on PET-MAD-S 1.6, 6 runs (100 atoms): 2,297 to 5,523 s each on 4 vCPUs (AMD EPYC, Intel Xeon).", "r²SCAN+rVV10 relaxation in VASP, 6 runs (100 atoms): 609 to 1,832 s each on 16 vCPUs (AMD EPYC).", "r²SCAN response to a field in VASP, with no result, 2 runs: 88 to 93 s each on 16 vCPUs (AMD EPYC).", "r²SCAN+rVV10 elastic constants in VASP, 6 runs (100 atoms): 712 to 1,695 s each on 16 vCPUs (AMD EPYC).", "HSE06 levels in VASP, 4 runs (100 atoms): 81 to 181 s each on 16 vCPUs (AMD EPYC, Intel Xeon).", "r²SCAN optical spectrum in VASP, 4 runs (100 atoms): 541 to 706 s each on 16 vCPUs (AMD EPYC).", "r²SCAN response to a field in VASP, 2 runs (100 atoms): 2,587 to 2,771 s each on 16 vCPUs (AMD EPYC).", "r²SCAN+rVV10 force constants in VASP, 2 runs (100 atoms): 823 to 866 s each on 16 vCPUs (AMD EPYC)."]}